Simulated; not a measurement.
{"formula": "RbZn2(BO3)Cl2", "space_group": "R32", "property": "self-trapping of a carrier as a small polaron", "of": {"carrier": "electron"}, "method": {"name": "r²SCAN supercell at one k-point, searched from several distortions in PBEsol, with the carrier's self-interaction avoided by taking its energy from an orbital of the distorted, neutral cell and its forces from a run with a twentieth of it, and corrected for the cell's size", "program": "VASP 6.6.1, with our DFT code for the permittivities, and pydefect 0.10.1 for the correction", "known_error": "In 34 cases in oxides and halides, of which only three were free holes, it agreed with measurement on whether a carrier traps itself."}, "notes": ["A starting distortion around a single atom was calculated for Zn, and for no other element.", "The remaining notes are on the crystal's structure and ground state.", "The gap in r²SCAN is typically 20 to 30% too narrow, by our tests."], "structure": {"cell": {"a": 4.972, "c": 27.379}, "sites": [["Rb", "3a", 0, 0, 0], ["Zn", "6c", 0, 0, 0.1926], ["B", "3b", 0, 0, 0.5], ["O", "9e", 0.7236, 0, 0.5], ["Cl", "6c", 0, 0, 0.275]], "relaxed_in": "r²SCAN", "starting_structure": "a calculated one from the Open Quantum Materials Database"}, "values": {"trapping_energy_eV": 0.0}, "ground_state": {"method": "r²SCAN", "program": "our DFT code", "energy_above_hull_meV_per_atom": 0, "magnetic_order": "none"}, "notes_on_the_results": {"notes": ["The supercell has 54 atoms, and its images lie 9.9 Å apart. In that cell, at one mean-value k-point, away from Γ, VASP relaxed two starting distortions with PBEsol, and then with r²SCAN the lowest that stayed localised and the likeliest that didn't. In r²SCAN, at that k-point, the undistorted cell's lowest empty orbital is 36% on Zn, 28% on O, 20% on Cl and 12% on Rb, counting only what lies within spheres about the atoms, which would miss much of it if it is s-like. The electron's level is the energy of the lowest empty orbital of the distorted, neutral cell.", "A localised electron is only metastable, and costs 0.01 eV more than a free one at the conduction-band bottom. So the trapping energy is given as 0, though that cost is within this method's error. Its level lies 2.27 eV below that edge, and the distortion costs 2.28 eV.", "49% of its orbital is on one Zn, with 16% on one Cl and 12% on one O nearby. The Zn's 3 bonds to O, of 1.95 Å, lengthen by between 0.14 and 0.35 Å, and its bond to Cl, of 2.26 Å, lengthens by 0.27 Å. The Zn moves 0.49 Å relative to those neighbours.", "These energies already include pydefect's correction for the cell's small size, mostly for the ions' polarisation beyond it. It lowers the electron's energy by 0.39 eV and deepens its level by 0.76 eV, but those parts depend on the supercell, and only the totals belong to the crystal. The correction uses a high-frequency permittivity of 2.4, and a static permittivity of 4.5 to 5.2 by axis. The distortion reaches right across the cell, whose far atoms move by 0.16 Å, so a larger cell might change the energy by more than usual."]}, "run_times": {"this_property": ["Our DFT code, r²SCAN single point (9 atoms, 49 k-points): 8 s on 4 vCPUs (AMD EPYC).", "Our DFT code, r²SCAN DFPT Γ-point phonons, permittivity and Born charges with their ground state (9 atoms, 49 k-points, further k-points of its own for the field's response): 23 s on 16 vCPUs (AMD EPYC).", "pydefect, finite-size charge corrections, 2 runs: 3 to 4 s each on 4 vCPUs (AMD EPYC)."]}}